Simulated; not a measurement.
{"formula": "LiPaO3", "space_group": "Pnma", "property": "relaxed structure and formation energy", "method": {"name": "r²SCAN", "program": "dft", "known_error": "On compounds of Pa to Cm in our tests, with or without rVV10, it missed over 50 measured formation enthalpies by 0.07 to 0.08 eV per atom and 147 volumes by 2.2% on average. Its competing phases and elements may have used any of our builds. Put on one zero, their energies agreed within 0.13 meV per atom in nine of ten, but about one magnetic run in fifty ended in another state."}, "notes": ["A learned potential took the relaxation's first steps, and DFT finished it. No distortion of lower symmetry was looked for, except any that an order of spins or orbitals brings, so the crystal may be unstable against one.", "The values with spin–orbit coupling rest on a further run, with no atom moved. All the others leave it out. With Pa to Cm we haven't tested the coupling's effect on the formation energy against measurement, and it can differ much between functionals and between programs.", "The hull is built from a list of measured and predicted phases of these elements, in the same method. Most of those were relaxed by a learned potential and then loosely by DFT, which in a few left the potential's cell as it was.", "In our tests the cohesive energies of Th to Cm missed by up to 1 eV per atom.", "A label such as O1 counts that element's sites, in the structure's order.", "The formation energy is relative to bcc Li, tetragonal Pa and O₂ molecules.", "Few compounds of Pa have been made, so a missing competing phase is likelier than usual.", "Protactinium has no stable isotope, so this crystal is radioactive.", "Where empty 5f levels set the gap, that in r²SCAN can be far narrower than a hybrid functional's, and we haven't tested it against measurement.", "With spin–orbit coupling a gap in r²SCAN is usually too narrow, so it needn't be nearer the real one than the gap without."], "structure": {"cell": {"a": 5.745, "b": 7.362, "c": 5.175}, "sites": [["Li", "4a", 0, 0, 0], ["Pa", "4c", 0.0958, 0.25, 0.4734], ["O", "4c", 0.4395, 0.25, 0.6428], ["O", "8d", 0.1688, 0.5686, 0.6768]], "relaxed_in": "r²SCAN", "before_relaxation": {"source": "a calculated one from the Alexandria database", "space_group": "Pnma", "cell": {"a": 5.765, "b": 7.472, "c": 5.235}, "sites": [["Li", "4a", 0, 0, 0], ["Pa", "4c", 0.095, 0.25, 0.4715], ["O", "4c", 0.4339, 0.25, 0.65], ["O", "8d", 0.1698, 0.5715, 0.6793]]}}, "values": {"formation_energy_eV_per_atom": -3.359, "energy_above_hull_meV_per_atom": 55, "cohesive_energy_eV_per_atom": 6.65, "band_gap_eV": 3.13, "gap_is_direct": false, "least_direct_gap_eV": 3.18, "density_g_per_cm3": 8.68, "volume_Å3_per_atom": 10.94, "magnetic_order": "none", "formation_energy_with_spin_orbit_eV_per_atom": -3.378, "band_gap_with_spin_orbit_eV": 2.9, "least_direct_gap_with_spin_orbit_eV": 2.94, "dimensions_of_bonding": 3, "is_polar": false, "nearest_neighbours_Å": {"Li–O": 2.0, "Pa–O": 2.16}, "neighbours": {"Li": "6 O (2 at 2.00, 2 at 2.01 and 2 at 2.17 Å) [LiO₆ octahedron, angles 85 to 95°]", "Pa": "8 O (4 at 2.16 to 2.18 and 4 at 2.44 to 2.60 Å) [1 more O at 3.31 Å]", "O1": "2 Li at 2.01 Å and 2 Pa at 2.16 and 2.18 Å", "O2": "2 Li at 2.00 and 2.17 Å and 3 Pa (1 at 2.17, 1 at 2.44 and 1 at 2.60 Å)"}, "shortest_distances_of_other_pairs_Å": {"Li–Pa": 2.97, "Li–Li": 3.68, "Pa–Pa": 3.69}, "lowest_mixture_of_other_formulas": [{"formula": "LiPa3O8", "space_group": "Pm-3m", "share_of_atoms": 0.6, "formation_energy_eV_per_atom": -3.697, "structure_is_from": "Alexandria"}, {"formula": "Li3PaO4", "space_group": "I4/mmm", "share_of_atoms": 0.4, "formation_energy_eV_per_atom": -2.898, "structure_is_by_analogy": true}], "energy_above_that_mixture_meV_per_atom": 19}, "notes_on_the_results": {"notes": ["Through its 6 O, Li shares faces with 2 Pa, edges with 4 Pa, and corners with 6 Li (Li–O–Li 132 to 136°) and 2 Pa. Through its 8 O, Pa shares faces with 2 Li, edges with 4 Li and 4 Pa, and corners with 2 Li and 6 Pa.", "The crystal lies 55 meV per atom above another structure of this formula, one from our own calculations in space group Cmcm. That structure has a formation energy of −3.414 eV per atom and 11.5 Å³ per atom, and is listed with 10 atoms in its primitive cell. On its own mesh of k-points, that structure's gap is 3.0 eV in r²SCAN.", "No moments survive from a start with parallel spins.", "The band gap is indirect, from Γ to a point near k = (0, 0, 0.32). The least direct gap lies at Γ. Here k is in the reciprocal axes of the conventional cell."]}, "run_times": {"relaxation_and_ground_state": ["The learned potential PET-MAD, first guess at the structure, which DFT may not use (20 atoms): 19 s on 4 vCPUs (Intel Xeon).", "r²SCAN single point, 3 runs (20 atoms): from 6 s (36 k-points) to 28 s (180 k-points) on 4 vCPUs, summing to 54 s.", "r²SCAN relaxation (20 atoms, 48 k-points, 7 steps): 25 s on 4 vCPUs (Intel Xeon).", "r²SCAN single point with band energies (20 atoms, 54 k-points, bands at 73 k-points): 12 s on 16 vCPUs (Intel Xeon).", "r²SCAN single point with band energies, 2 runs (20 atoms, 54 k-points): 6 s (bands at 7 k-points) and 7 s (bands at 18 k-points) on 4 vCPUs (AMD EPYC).", "r²SCAN+SOC single point with band energies, 2 runs (20 atoms, 36 k-points): 15 s (with a search for the band edges over many further k-points) and 16 s (bands at 15 k-points) on 16 vCPUs (Intel Xeon).", "Together these used 19 vCPU-minutes."]}}